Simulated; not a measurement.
{"series": "Cl atoms in place of O in amorphous In–Ga–Zn oxide (In:Ga:Zn = 2:2:1)", "what_changes": "the site, named by the metals about the O that was taken out", "about": "These values are gathered from the members' own records, and the series may have further members that aren't given here. A pair of members is compared in the methods that have both. The methods disagree on it if two put it in opposite orders, each by more than any stated margin, and it's otherwise too close to tell if one is within that margin. Signs are counted likewise. A percentage is null where the mean size is within the margin. Agreement between methods doesn't show that they're right.", "quantities": [{"quantity": "the level (+1/−1) from the conduction edge, in eV", "methods_and_checks": ["Plane-wave PAW DFT in our DFT code, in periodic amorphous cells of about 72 metal atoms that a learned potential quenched and r²SCAN relaxed. r²SCAN found the structures, and the hybrids are single points there. DD-PBE0 has 1/ε∞ of exact exchange, and HISS is a double range-separated hybrid. Each site is an O that was chosen at random, apart from its cell's others. \"HSE06, relaxed\" is no single point, but has each structure converged again in HSE06. At each charge DFT relaxed starting structures about the site. Where a first round of those gave a form of the wanted sort, with an even number of electrons, a learned potential proposed more. The lowest form of that sort was taken, which needn't be the lowest in the cell. Where hops were searched, it then settled, step by step, into any lower minimum that it reaches with its charge kept, either over less than 0.2 eV or, if that minimum is no hop away, by a way no higher than its lowest hop. The film wasn't annealed about it. At +1 it's the ion Cl⁻ at the chosen O's site, or within 2.5 Å of it. At −1, r²SCAN searched for a form that traps two further electrons on metals, of which one lies within 4.2 Å of that site or of the ion. Where there is none, or the level (+1/−1) lies over the conduction edge, it's a shallow donor as far as this search shows, and any such trap is at most metastable. Its starts had the ion at or beside its site, so that form and level are for an ion that has had no time to diffuse away. Parting into a neutral vacancy and a distant ion is often lower, and is estimated apart, where both were calculated. That adds the vacancy's formation energy to that of the added ion that is its cell's lowest in r²SCAN, with no interaction or barrier. Charge 0 wasn't searched, since all three traps of one electron that we tested gave it to the band in a larger cell. A formation energy has the Fermi level at the same method's conduction edge, counts Cl from ½Cl₂ and O from ½O₂ at rest, and has Kumagai and Oba's correction for a charge's images. A level (q/q′) is the Fermi level at which those charges' lowest forms tie. Unless they say otherwise, levels are counted from the same method's conduction edge in the perfect cell, with its atoms at rest, so a positive one is in the band. The valence edge is that cell's highest filled level, and a level under it means that the holes would rather be in the band. Two charges' forms may lie at different places, and what is calculated from both then includes the energy of that move. A site that has no such form, as one that traps nothing, has no value. At 30 sites of ten such defects in three compositions, r²SCAN's search was repeated with up to twice the starts and other random shakes. Of their 55 forms, 51 kept their energy within 0.05 eV. The other four differed by 0.3 to 0.5 eV (20 to 35% of r²SCAN's mean gap), two each way, so a search can miss a lower form. The two that fell were among the five traps beside F or Cl, so the level (+1/−1) may well be too high, there by 0.15 eV. In cells four times as large, relaxed again in r²SCAN at the lower cutoff and with no new search, 55 formation energies moved by 0.13 eV, and 39 levels by 0.12 (root mean squares; both about 9% of that gap). Those of charged added O, of two holes and of two trapped electrons moved by up to 0.5. At the same structures, 16 r²SCAN levels differed in VASP by 0.04 eV, and 47 formation energies by 0.08 (root mean squares; 3 and 6% of that gap). At 15 sites this defect's formation energy at +1 was higher there, by 0.13 eV (9%) on average, for a reason that we haven't traced. From each method's conduction edge, 27 two-electron levels of added O, and of N, F or Cl in an O's place, lay on average 0.60 eV higher in r²SCAN than in the RPA with G₀W₀'s edge, and 0.42 higher in HSE06 (20 and 14% of G₀W₀'s gap). DD-PBE0's and HISS's differed from the RPA's by 2 and 4% of it (root mean squares). No energy or level of this defect in an amorphous film was compared with a measurement, so those and their trends with composition are unchecked. In crystals, the enthalpies of making ZnCl₂, GaCl₃ and InCl₃ from their metals' oxides and Cl₂, with O₂ given off, were compared with measured ones, at 298 K and with r²SCAN's harmonic modes. HSE06's were 0.06 eV off for each Cl (a root mean square; 25% of these small enthalpies), within our bar of 0.2 eV, r²SCAN's 28%, DD-PBE0's 24% and HISS's 9%. HSE06's changes between metals were off by 12% of the measured changes, within our bar of 50%. None has dispersion, which would lower these open crystals, so errors may cancel there. HSE06's gap of amorphous InGaZnO₄ is 21% under measured ones, and DD-PBE0's and HISS's are 8 to 9% over."], "members": [{"member": "cell 1, site 134 (In3Zn)", "note": "A form of it settled lower while its hops were searched. One of its forms is shallow in r²SCAN.", "HSE06": 1.0, "DD-PBE0": 0.61, "HISS": 0.74, "HSE06, relaxed": 0.97}, {"member": "cell 2, site 108 (In3)", "r²SCAN": 0.98, "HSE06": 0.71, "DD-PBE0": 0.29, "HISS": 0.26, "HSE06, relaxed": 0.67}, {"member": "cell 3, site 73 (In2GaZn)", "note": "A form of it settled lower while its hops were searched. One of its forms is shallow in r²SCAN.", "HSE06": 0.5, "DD-PBE0": 0.11, "HISS": 0.27, "HSE06, relaxed": 0.44}, {"member": "cell 4, site 126 (In2Ga)", "note": "Its charges' forms lie 3.3 Å apart. One of its forms is shallow in r²SCAN.", "HSE06": 0.51, "DD-PBE0": 0.11, "HISS": 0.25, "HSE06, relaxed": 0.48}, {"member": "cell 5, site 118 (Ga2Zn)", "r²SCAN": 0.71, "HSE06": 0.52, "DD-PBE0": 0.12, "HISS": 0.15, "HSE06, relaxed": 0.48}, {"member": "cell 6, site 84 (InGa3)", "note": "Its defect led to a lower form of the cell. One of its forms is shallow in r²SCAN.", "r²SCAN": 0.9, "DD-PBE0": 0.29, "HISS": 0.37, "HSE06, relaxed": 0.63}, {"member": "cell 7, site 144 (In4)", "note": "Its defect led to a lower form of the cell. One of its forms is shallow in r²SCAN.", "HSE06": 0.64, "DD-PBE0": 0.24, "HISS": 0.35, "HSE06, relaxed": 0.58}, {"member": "cell 8, site 84 (In3Zn)", "r²SCAN": 1.25, "HSE06": 1.07, "DD-PBE0": 0.68, "HISS": 0.83, "HSE06, relaxed": 1.04}]}, {"quantity": "the formation energy at charge +1, in eV", "methods_and_checks": ["Plane-wave PAW DFT in our DFT code, in periodic amorphous cells of about 72 metal atoms that a learned potential quenched and r²SCAN relaxed. r²SCAN found the structures, and the hybrids are single points there. DD-PBE0 has 1/ε∞ of exact exchange, and HISS is a double range-separated hybrid. Each site is an O that was chosen at random, apart from its cell's others. \"HSE06, relaxed\" is no single point, but has each structure converged again in HSE06. At each charge DFT relaxed starting structures about the site. Where a first round of those gave a form of the wanted sort, with an even number of electrons, a learned potential proposed more. The lowest form of that sort was taken, which needn't be the lowest in the cell. Where hops were searched, it then settled, step by step, into any lower minimum that it reaches with its charge kept, either over less than 0.2 eV or, if that minimum is no hop away, by a way no higher than its lowest hop. The film wasn't annealed about it. At +1 it's the ion Cl⁻ at the chosen O's site, or within 2.5 Å of it. At −1, r²SCAN searched for a form that traps two further electrons on metals, of which one lies within 4.2 Å of that site or of the ion. Where there is none, or the level (+1/−1) lies over the conduction edge, it's a shallow donor as far as this search shows, and any such trap is at most metastable. Its starts had the ion at or beside its site, so that form and level are for an ion that has had no time to diffuse away. Parting into a neutral vacancy and a distant ion is often lower, and is estimated apart, where both were calculated. That adds the vacancy's formation energy to that of the added ion that is its cell's lowest in r²SCAN, with no interaction or barrier. Charge 0 wasn't searched, since all three traps of one electron that we tested gave it to the band in a larger cell. A formation energy has the Fermi level at the same method's conduction edge, counts Cl from ½Cl₂ and O from ½O₂ at rest, and has Kumagai and Oba's correction for a charge's images. A level (q/q′) is the Fermi level at which those charges' lowest forms tie. Unless they say otherwise, levels are counted from the same method's conduction edge in the perfect cell, with its atoms at rest, so a positive one is in the band. The valence edge is that cell's highest filled level, and a level under it means that the holes would rather be in the band. Two charges' forms may lie at different places, and what is calculated from both then includes the energy of that move. A site that has no such form, as one that traps nothing, has no value. At 30 sites of ten such defects in three compositions, r²SCAN's search was repeated with up to twice the starts and other random shakes. Of their 55 forms, 51 kept their energy within 0.05 eV. The other four differed by 0.3 to 0.5 eV (20 to 35% of r²SCAN's mean gap), two each way, so a search can miss a lower form. The two that fell were among the five traps beside F or Cl, so the level (+1/−1) may well be too high, there by 0.15 eV. In cells four times as large, relaxed again in r²SCAN at the lower cutoff and with no new search, 55 formation energies moved by 0.13 eV, and 39 levels by 0.12 (root mean squares; both about 9% of that gap). Those of charged added O, of two holes and of two trapped electrons moved by up to 0.5. At the same structures, 16 r²SCAN levels differed in VASP by 0.04 eV, and 47 formation energies by 0.08 (root mean squares; 3 and 6% of that gap). At 15 sites this defect's formation energy at +1 was higher there, by 0.13 eV (9%) on average, for a reason that we haven't traced. From each method's conduction edge, 27 two-electron levels of added O, and of N, F or Cl in an O's place, lay on average 0.60 eV higher in r²SCAN than in the RPA with G₀W₀'s edge, and 0.42 higher in HSE06 (20 and 14% of G₀W₀'s gap). DD-PBE0's and HISS's differed from the RPA's by 2 and 4% of it (root mean squares). No energy or level of this defect in an amorphous film was compared with a measurement, so those and their trends with composition are unchecked. In crystals, the enthalpies of making ZnCl₂, GaCl₃ and InCl₃ from their metals' oxides and Cl₂, with O₂ given off, were compared with measured ones, at 298 K and with r²SCAN's harmonic modes. HSE06's were 0.06 eV off for each Cl (a root mean square; 25% of these small enthalpies), within our bar of 0.2 eV, r²SCAN's 28%, DD-PBE0's 24% and HISS's 9%. HSE06's changes between metals were off by 12% of the measured changes, within our bar of 50%. None has dispersion, which would lower these open crystals, so errors may cancel there. HSE06's gap of amorphous InGaZnO₄ is 21% under measured ones, and DD-PBE0's and HISS's are 8 to 9% over."], "members": [{"member": "cell 1, site 134 (In3Zn)", "note": "A form of it settled lower while its hops were searched.", "r²SCAN": 1.22, "HSE06": 1.55, "DD-PBE0": 1.95, "HISS": 2.03, "HSE06, relaxed": 1.58}, {"member": "cell 2, site 108 (In3)", "r²SCAN": 2.36, "HSE06": 2.67, "DD-PBE0": 3.08, "HISS": 3.26, "HSE06, relaxed": 2.7}, {"member": "cell 3, site 73 (In2GaZn)", "note": "A form of it settled lower while its hops were searched.", "r²SCAN": 2.24, "HSE06": 2.43, "DD-PBE0": 2.81, "HISS": 2.74, "HSE06, relaxed": 2.47}, {"member": "cell 4, site 126 (In2Ga)", "note": "Its own metals are InGa.", "r²SCAN": 0.75, "HSE06": 1.07, "DD-PBE0": 1.47, "HISS": 1.5, "HSE06, relaxed": 1.09}, {"member": "cell 5, site 118 (Ga2Zn)", "r²SCAN": 1.81, "HSE06": 2.06, "DD-PBE0": 2.44, "HISS": 2.45, "HSE06, relaxed": 2.09}, {"member": "cell 6, site 84 (InGa3)", "note": "Its own metals are Ga. Its defect led to a lower form of the cell.", "r²SCAN": 1.11, "HSE06": 1.43, "DD-PBE0": 1.79, "HISS": 1.71, "HSE06, relaxed": 1.51}, {"member": "cell 7, site 144 (In4)", "note": "Its own metals are In3. Its defect led to a lower form of the cell.", "r²SCAN": 0.95, "HSE06": 1.16, "DD-PBE0": 1.52, "HISS": 1.45}, {"member": "cell 8, site 84 (In3Zn)", "r²SCAN": 1.1, "HSE06": 1.33, "DD-PBE0": 1.72, "HISS": 1.73, "HSE06, relaxed": 1.36}]}, {"quantity": "the formation energy at charge −1, in eV", "methods_and_checks": ["Plane-wave PAW DFT in our DFT code, in periodic amorphous cells of about 72 metal atoms that a learned potential quenched and r²SCAN relaxed. r²SCAN found the structures, and the hybrids are single points there. DD-PBE0 has 1/ε∞ of exact exchange, and HISS is a double range-separated hybrid. Each site is an O that was chosen at random, apart from its cell's others. \"HSE06, relaxed\" is no single point, but has each structure converged again in HSE06. At each charge DFT relaxed starting structures about the site. Where a first round of those gave a form of the wanted sort, with an even number of electrons, a learned potential proposed more. The lowest form of that sort was taken, which needn't be the lowest in the cell. Where hops were searched, it then settled, step by step, into any lower minimum that it reaches with its charge kept, either over less than 0.2 eV or, if that minimum is no hop away, by a way no higher than its lowest hop. The film wasn't annealed about it. At +1 it's the ion Cl⁻ at the chosen O's site, or within 2.5 Å of it. At −1, r²SCAN searched for a form that traps two further electrons on metals, of which one lies within 4.2 Å of that site or of the ion. Where there is none, or the level (+1/−1) lies over the conduction edge, it's a shallow donor as far as this search shows, and any such trap is at most metastable. Its starts had the ion at or beside its site, so that form and level are for an ion that has had no time to diffuse away. Parting into a neutral vacancy and a distant ion is often lower, and is estimated apart, where both were calculated. That adds the vacancy's formation energy to that of the added ion that is its cell's lowest in r²SCAN, with no interaction or barrier. Charge 0 wasn't searched, since all three traps of one electron that we tested gave it to the band in a larger cell. A formation energy has the Fermi level at the same method's conduction edge, counts Cl from ½Cl₂ and O from ½O₂ at rest, and has Kumagai and Oba's correction for a charge's images. A level (q/q′) is the Fermi level at which those charges' lowest forms tie. Unless they say otherwise, levels are counted from the same method's conduction edge in the perfect cell, with its atoms at rest, so a positive one is in the band. The valence edge is that cell's highest filled level, and a level under it means that the holes would rather be in the band. Two charges' forms may lie at different places, and what is calculated from both then includes the energy of that move. A site that has no such form, as one that traps nothing, has no value. At 30 sites of ten such defects in three compositions, r²SCAN's search was repeated with up to twice the starts and other random shakes. Of their 55 forms, 51 kept their energy within 0.05 eV. The other four differed by 0.3 to 0.5 eV (20 to 35% of r²SCAN's mean gap), two each way, so a search can miss a lower form. The two that fell were among the five traps beside F or Cl, so the level (+1/−1) may well be too high, there by 0.15 eV. In cells four times as large, relaxed again in r²SCAN at the lower cutoff and with no new search, 55 formation energies moved by 0.13 eV, and 39 levels by 0.12 (root mean squares; both about 9% of that gap). Those of charged added O, of two holes and of two trapped electrons moved by up to 0.5. At the same structures, 16 r²SCAN levels differed in VASP by 0.04 eV, and 47 formation energies by 0.08 (root mean squares; 3 and 6% of that gap). At 15 sites this defect's formation energy at +1 was higher there, by 0.13 eV (9%) on average, for a reason that we haven't traced. From each method's conduction edge, 27 two-electron levels of added O, and of N, F or Cl in an O's place, lay on average 0.60 eV higher in r²SCAN than in the RPA with G₀W₀'s edge, and 0.42 higher in HSE06 (20 and 14% of G₀W₀'s gap). DD-PBE0's and HISS's differed from the RPA's by 2 and 4% of it (root mean squares). No energy or level of this defect in an amorphous film was compared with a measurement, so those and their trends with composition are unchecked. In crystals, the enthalpies of making ZnCl₂, GaCl₃ and InCl₃ from their metals' oxides and Cl₂, with O₂ given off, were compared with measured ones, at 298 K and with r²SCAN's harmonic modes. HSE06's were 0.06 eV off for each Cl (a root mean square; 25% of these small enthalpies), within our bar of 0.2 eV, r²SCAN's 28%, DD-PBE0's 24% and HISS's 9%. HSE06's changes between metals were off by 12% of the measured changes, within our bar of 50%. None has dispersion, which would lower these open crystals, so errors may cancel there. HSE06's gap of amorphous InGaZnO₄ is 21% under measured ones, and DD-PBE0's and HISS's are 8 to 9% over."], "members": [{"member": "cell 1, site 134 (In3Zn)", "note": "Its own metals are In2Zn. One of its forms is shallow in r²SCAN.", "HSE06": 3.55, "DD-PBE0": 3.17, "HISS": 3.5, "HSE06, relaxed": 3.51}, {"member": "cell 2, site 108 (In3)", "r²SCAN": 4.31, "HSE06": 4.1, "DD-PBE0": 3.65, "HISS": 3.78, "HSE06, relaxed": 4.05}, {"member": "cell 3, site 73 (In2GaZn)", "note": "Its own metals are In2Ga. One of its forms is shallow in r²SCAN.", "HSE06": 3.43, "DD-PBE0": 3.03, "HISS": 3.27, "HSE06, relaxed": 3.35}, {"member": "cell 4, site 126 (In2Ga)", "note": "Its own metals are In. One of its forms is shallow in r²SCAN.", "HSE06": 2.09, "DD-PBE0": 1.7, "HISS": 2.0, "HSE06, relaxed": 2.05}, {"member": "cell 5, site 118 (Ga2Zn)", "note": "Its own metals are GaZn.", "r²SCAN": 3.22, "HSE06": 3.1, "DD-PBE0": 2.67, "HISS": 2.75, "HSE06, relaxed": 3.05}, {"member": "cell 6, site 84 (InGa3)", "note": "Its own metals are In. Its defect led to a lower form of the cell. One of its forms is shallow in r²SCAN.", "HSE06": 2.82, "DD-PBE0": 2.38, "HISS": 2.45, "HSE06, relaxed": 2.77}, {"member": "cell 7, site 144 (In4)", "note": "Its own metals are In3. Its defect led to a lower form of the cell. One of its forms is shallow in r²SCAN.", "HSE06": 2.43, "DD-PBE0": 2.01, "HISS": 2.15, "HSE06, relaxed": 2.38}, {"member": "cell 8, site 84 (In3Zn)", "note": "Its own metals are In2.", "r²SCAN": 3.6, "HSE06": 3.47, "DD-PBE0": 3.07, "HISS": 3.38, "HSE06, relaxed": 3.43}]}, {"quantity": "the barrier of the lowest hop found at charge +1 (Cl moves to another place), in eV"}]}